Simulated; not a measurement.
{"property": "formation energy and charge levels of a defect in a 2D semiconductor or insulator", "host": "monolayer h-BN (honeycomb)", "formula": "BN", "defect": "Mg on a site of B beside O on a site of N", "symbol": "Mg_B–O_N", "series": ["Atoms on a site of B, beside O on a site of N, in monolayer h-BN, with what is put in changing", "Monolayers with Mg on the site of a cation beside O on the site of an anion, with the host changing"], "method": "Plane-wave PAW DFT in our DFT code, on a free-standing monolayer that repeats only in its plane, with no symmetry and no vibrations. r²SCAN+rVV10 made 72 rough relaxations in a cell of 50 sites at one k-point, from different sites, remade bonds, random moves and net spins, and from the lowest neutral shapes among 120 relaxations in a learned potential. The search had no starts from the learned potential PET-MAD. In 3,051 other cases its starts gave a neutral form over 0.1 eV (4% of a typical gap) below the other first starts' in 1.0%, and such a form of another defect in 2.4%. That test covered only neutral states. r²SCAN+rVV10 relaxed the lowest few at each charge in the main cell of 162 sites at Γ, and HSE06, which has no dispersion here, relaxed the lowest few of those, and each charge's shape at the next. r²SCAN+rVV10 also tried HSE06's lowest. rev-vdW-DF2 relaxed only r²SCAN+rVV10's lowest, or failing that HSE06's. Each of these three functionals has its own lattice, which is held. Forces were brought under 0.025 eV/Å. The charges from −2 to +2 were tried. The screened hybrid is a single point on HSE06's structure. It is r²SCAN with a share of exact exchange that follows the sheet's calculated screening, from 18% at short range to 100% at long range. Spin–orbit coupling is only in the values that name it, which are single points with any moment along the normal. Each listed charge's lowest state in the main cell was tested by our DFT code's search for lower electronic states. A charged cell is corrected to a lone defect by our own form of the dielectric-slab correction (after Komsa and others, Phys. Rev. X 4, 031044), with r²SCAN+rVV10's static polarisabilities and the far atoms' potentials.", "lab_check_and_known_error": "This kind missed its lab check for levels, sites and ionisation energies, and passed it for the type of doping. The levels were measured by tunnelling in Mo and W dichalcogenides on substrates, while these sheets are free, and are themselves uncertain by 0.1 to 0.35 eV. With spin–orbit shifts added, HSE06's one-electron levels missed 21 measured depths by 0.30 eV on average (14% of the gap, against a mark of 10%), mostly by being shallower, and ordered 87% of clearly different pairs rightly. Its charge transition levels missed 12 by 0.29 eV (15%), the screened hybrid's by 0.27 (14%), and both ordered only 55% rightly. HSE06 had the measured type of doping in 24 of 26 cases, and the site, shape or spin in 10 of 14, some of them measured on thicker crystals, and two hosts' ionisation energies missed by 3% on average. Before doubtful measurements were set aside those were 25 of 29, 10 of 15 and, for three hosts, 6%. No formation energy was checked against a measurement. In r²SCAN+rVV10, and mostly in Mo and W dichalcogenides, a cell about twice as large moved formation energies and levels by 0.02 eV on average (under 1% of the mean energy or gap), though a shallow carrier's can move by 0.2. In that functional VASP repeated 49 formation energies to 0.02 eV on average (0.7% of their mean size), and 99 levels to under 0.01 eV (0.3% of the gap). In 59 cases from across this kind, a search with three times the starts found an HSE06 state that was over 0.1 eV lower (4% of a typical gap) at 10 of 195 charges, by up to 0.85 eV, though at none in a Mo or W dichalcogenide.", "definitions": "A defect counts as named while its guests stay near their sites and no other atom leaves its own by most of a bond. Other defects of the same atoms, such as swaps, weren't searched in full. Charge transition levels are thermodynamic, between the lowest shapes and spins found at each charge, and include the weakly screened energy of charging a sheet in vacuum. Of the band gaps, only the screened hybrid's and G₀W₀'s have that energy too, so a level just beyond another method's edge (a negative depth) can be inside a free sheet's gap. The screened hybrid's depths can be a few tenths of an eV too large, as its gap is mostly wider than G₀W₀'s and lacks spin–orbit coupling. A substrate or a dielectric would narrow the gap, and make donors and acceptors shallower. A carrier spreads over the cell if its mean weight on the outer half of the atoms is over 60% of that on all. A charge that is only such a carrier isn't counted, and a method that doesn't hold a charge has no value for its levels. A defect that is positive at mid-gap acts as a donor, and one that is negative as an acceptor, while a neutral one may still be a deep trap. There two charges are given where a level lies within 0.1 eV, and a neutral defect's spread carrier counts as given up. The screening length is 2π times the in-plane polarisability. One-electron levels are Kohn–Sham eigenvalues above that method's valence band, aligned by the far atoms with no charge correction. They're among the ten bands on either side of the last filled one, less those that spread over the cell. Without spin or spin–orbit coupling each holds two electrons. HSE06's solid reservoirs have r²SCAN+rVV10's cells, which are scaled to its own minimum unless they hold layers, chains or molecules. In a limit that is rich in one of the host's elements, the monolayer sets the other's, and no further compound is considered. A method in which the monolayer is unstable against its elements has no such limits. Heights count from the bent sheet, and nearest atoms are in Å from the defect's middle, with z along the normal. Moments are Hirshfeld's. A small v is a vacancy.", "notes": ["The bottom of this sheet's conduction band is a weakly bound state near the vacuum level, so depths from it are less sure.", "Mg_B–O_N(+1) bends or strains the whole cell, so its energy depends on the cell's size.", "Mg_B–O_N(-1) bends or strains the whole cell, so its energy depends on the cell's size.", "At the charge +2, HSE06 didn't hold a further hole at the defect.", "At the charge -2, HSE06 didn't hold a further electron at the defect."], "host_values": {"lattice_constants_Å": {"HSE06": [2.495], "r²SCAN+rVV10": [2.499], "rev-vdW-DF2": [2.509]}, "bonds_in_HSE06_Å": {"B–N": [1.44]}, "band_gap_eV": {"HSE06": 5.67, "screened hybrid": 7.72, "r²SCAN+rVV10": 5.21, "rev-vdW-DF2": 4.36, "r²SCAN+rVV10 with spin–orbit coupling": 5.21, "G₀W₀ from r²SCAN, on HSE06's structure": 7.34}, "valence_band_from_the_vacuum_eV": {"HSE06": -6.57, "screened hybrid": -7.85, "r²SCAN+rVV10": -6.04, "rev-vdW-DF2": -5.97, "r²SCAN+rVV10 with spin–orbit coupling": -6.04}, "static_screening_length_in_r²SCAN+rVV10_Å": 8.6, "formation_energy_eV_per_formula_unit": {"HSE06": -2.67, "r²SCAN+rVV10": -2.69, "rev-vdW-DF2": -2.55}}, "formation_energy_when_neutral_eV": {"caution": "Some of these results are doubtful; see the notes after them.", "from hcp Mg, O₂ gas, α-B and N₂ gas": {"HSE06": 1.57, "r²SCAN+rVV10": 1.36, "rev-vdW-DF2": 1.25}, "on the two limits": "They are lower bounds, since a guest's own compounds with the host's elements may form first, which can raise them by several eV.", "B-rich, with Mg from hcp Mg and O from O₂ gas": {"HSE06": -1.1, "r²SCAN+rVV10": -1.32, "rev-vdW-DF2": -1.3}, "N-rich, with Mg from hcp Mg and O from O₂ gas": {"HSE06": -1.1, "r²SCAN+rVV10": -1.32, "rev-vdW-DF2": -1.3}, "notes_on_the_results": {"caution": ["The defect bends or strains the whole cell, so its energies depend on the cell's size, and a substrate would change them."]}}, "energy_to_part_it_into_its_two_neutral_defects_eV": {"HSE06": 6.13, "r²SCAN+rVV10": 5.74, "rev-vdW-DF2": 5.54}, "charge_with_the_Fermi_level_at_mid_gap": {"HSE06": "0", "screened hybrid": "0", "r²SCAN+rVV10": "0", "rev-vdW-DF2": "0"}, "charges_stable_within_the_gap": {"HSE06": [0, -1], "screened hybrid": [1, 0, -1]}, "charge_transition_levels": [{"transition": "(+1/0)", "from_the_vacuum_eV": {"HSE06": -6.77, "screened hybrid": -6.92, "r²SCAN+rVV10": -6.42, "rev-vdW-DF2": -6.39, "r²SCAN+rVV10 with spin–orbit coupling": -6.42}, "above_the_valence_band_eV": {"HSE06": -0.2, "screened hybrid": 0.93, "r²SCAN+rVV10": -0.38, "rev-vdW-DF2": -0.42, "r²SCAN+rVV10 with spin–orbit coupling": -0.38}, "below_the_conduction_band_eV": {"HSE06": 5.87, "screened hybrid": 6.79, "r²SCAN+rVV10": 5.58, "rev-vdW-DF2": 4.78, "r²SCAN+rVV10 with spin–orbit coupling": 5.58}}, {"transition": "(0/-1)", "caution": "Some of these results are doubtful; see the notes after them.", "from_the_vacuum_eV": {"HSE06": -1.75, "screened hybrid": -1.79, "r²SCAN+rVV10": -1.84, "rev-vdW-DF2": -2.05, "r²SCAN+rVV10 with spin–orbit coupling": -1.83}, "above_the_valence_band_eV": {"HSE06": 4.82, "screened hybrid": 6.05, "r²SCAN+rVV10": 4.21, "rev-vdW-DF2": 3.93, "r²SCAN+rVV10 with spin–orbit coupling": 4.21}, "below_the_conduction_band_eV": {"HSE06": 0.85, "screened hybrid": 1.67, "r²SCAN+rVV10": 1.0, "rev-vdW-DF2": 0.44, "r²SCAN+rVV10 with spin–orbit coupling": 1.0}, "notes_on_the_results": {"caution": ["In rev-vdW-DF2 electrons reach far into the cell's vacuum, so that state may not be bound."]}}], "agreement_of_the_methods": "HSE06, r²SCAN+rVV10 and rev-vdW-DF2 agree on the sign of the formation energy from the elements, and span 0.32 eV, or 20% of the largest. HSE06, screened hybrid, r²SCAN+rVV10 and rev-vdW-DF2 agree on its charge at mid-gap. From the vacuum, the 4 functionals' (+1/0) levels span 0.53 eV, or 9% of HSE06's gap. From the vacuum, the 4 functionals' (0/-1) levels span 0.30 eV, or 5% of HSE06's gap.", "states": [{"charge": 1, "method": "HSE06", "net_spin_μB": 1, "structure": "One Mg lies 1.29 Å along the normal and 0.06 Å sideways from a site of B, with 2 N at 1.92 Å and 1 O at 1.93 Å. One O lies 0.40 Å along the normal and 0.23 Å sideways from a site of N, with 2 B at 1.43 Å and 1 Mg at 1.93 Å. The two sites are 1.44 Å apart. The sheet bends by 0.8 Å across the cell. The Mg and the O are 1.93 Å apart.", "largest_moments_μB": ["N 0.35", "N 0.32"], "Bader_charges_e": ["Mg +1.72", "O -1.67"], "one_electron_levels_in_the_gap_eV": {"HSE06": ["3.34: up, empty, 75% on Mg, 12% on N, 8% on B, 6% on O", "5.44: up, empty, 63% on B, 25% on N, 8% on Mg", "5.49: up, empty, 65% on B, 24% on N, 7% on Mg", "0.60: down, empty, 82% on N, 16% on B", "3.35: down, empty, 74% on Mg, 12% on N, 8% on B, 6% on O", "5.45: down, empty, 62% on B, 25% on N, 8% on Mg", "5.49: down, empty, 63% on B, 25% on N, 8% on Mg, 5% on O"], "r²SCAN+rVV10 with spin–orbit coupling": ["0.12: empty", "3.32 (×2): empty", "4.90 (×2): empty", "4.94 (×2): empty", "5.20: empty"]}, "charge_correction_eV": 0.97, "nearest_atoms": ["Mg 0.00 -0.52 1.99", "O 0.00 1.10 0.94", "B -1.26 1.67 0.59", "B 1.26 1.67 0.59", "N 1.39 -1.40 1.00", "N -1.40 -1.40 1.01", "N -1.25 3.06 0.33", "N 1.25 3.06 0.33", "N -2.46 0.87 0.57", "N 2.46 0.87 0.57", "B 2.52 -0.60 0.62", "B -2.52 -0.60 0.62", "B 1.28 -2.79 0.65", "B -1.28 -2.79 0.65", "B 0.00 3.79 0.26", "N 0.00 -3.48 0.58"]}, {"charge": 0, "method": "HSE06", "net_spin_μB": 0, "structure": "One Mg lies 1.12 Å along the normal from a site of B, with 2 N at 1.87 Å and 1 O at 1.93 Å. One O lies 0.31 Å along the normal and 0.22 Å sideways from a site of N, with 2 B at 1.42 Å and 1 Mg at 1.93 Å. The two sites are 1.44 Å apart. The sheet bends by 0.9 Å across the cell. The Mg and the O are 1.93 Å apart.", "Bader_charges_e": ["Mg +1.70", "O -1.67"], "one_electron_levels_in_the_gap_eV": {"HSE06": ["0.19: filled, 86% on N, 12% on B", "0.34: filled, 83% on N, 15% on B", "4.48: empty, 66% on Mg, 16% on N, 11% on B, 7% on O"], "r²SCAN+rVV10 with spin–orbit coupling": ["0.21 (×2): filled", "0.43 (×2): filled", "3.99 (×2): empty", "5.17 (×2): empty"]}, "nearest_atoms": ["Mg 0.00 -0.53 1.97", "O 0.00 1.09 0.92", "B -1.27 1.66 0.64", "B 1.27 1.66 0.64", "N 1.49 -1.40 1.24", "N -1.49 -1.40 1.23", "N -1.25 3.06 0.38", "N 1.26 3.06 0.38", "N 2.48 0.87 0.66", "N -2.48 0.87 0.66", "B 2.55 -0.62 0.77", "B -2.55 -0.62 0.77", "B 1.31 -2.75 0.85", "B -1.31 -2.75 0.85", "B 0.00 3.78 0.31", "N 0.00 -3.45 0.81"]}, {"charge": -1, "method": "HSE06", "net_spin_μB": 1, "structure": "One Mg lies 1.43 Å along the normal and 0.08 Å sideways from a site of B, with 2 N at 1.98 Å and 1 O at 2.11 Å. One O lies 0.18 Å along the normal and 0.16 Å sideways from a site of N, with 2 B at 1.40 Å and 1 Mg at 2.11 Å. The two sites are 1.44 Å apart. The sheet bends by 0.9 Å across the cell. The Mg and the O are 2.11 Å apart.", "largest_moments_μB": ["Mg 0.77"], "Bader_charges_e": ["Mg +0.93", "O -1.69"], "one_electron_levels_in_the_gap_eV": {"HSE06": ["0.16: up, filled, 85% on N, 14% on B", "0.28: up, filled, 84% on N, 14% on B", "0.98: up, filled, 82% on N, 15% on B", "1.44: up, filled, 80% on N, 18% on B", "4.23: up, filled, 77% on Mg, 11% on N, 9% on B", "0.17: down, filled, 85% on N, 14% on B", "0.31: down, filled, 83% on N, 14% on B", "1.00: down, filled, 82% on N, 15% on B", "1.46: down, filled, 80% on N, 18% on B"], "r²SCAN+rVV10 with spin–orbit coupling": ["0.19 (×2): filled", "0.35 (×2): filled", "1.03 (×2): filled", "1.57 (×2): filled", "3.82: filled"]}, "charge_correction_eV": 0.99, "nearest_atoms": ["Mg 0.00 -0.48 2.19", "O 0.00 1.04 0.73", "B -1.25 1.64 0.55", "B 1.25 1.64 0.54", "N 1.42 -1.35 1.12", "N -1.42 -1.35 1.13", "N -1.25 3.06 0.33", "N 1.25 3.06 0.32", "N 2.47 0.88 0.55", "N -2.48 0.88 0.58", "B 2.51 -0.61 0.68", "B -2.51 -0.61 0.70", "B 1.29 -2.71 0.80", "B -1.29 -2.71 0.81", "B 0.00 3.77 0.27", "N 0.00 -3.44 0.78"]}], "run_times": ["r²SCAN+rVV10 single point in our DFT code (50 atoms): 9 s on 4 vCPUs (AMD EPYC).", "r²SCAN+rVV10 rough relaxations of the search, up to eight in turn, in our DFT code, 14 runs (50 atoms): 72 to 1,356 s each on 4 vCPUs (AMD EPYC 9755).", "relaxations with a learned potential, and not DFT (50 atoms): 4 s on one shared H100.", "r²SCAN+rVV10 single point in our DFT code, 5 runs (162 atoms): 28 to 134 s each on 16 vCPUs (AMD EPYC, AMD EPYC 9755, Intel Xeon 6975P-C).", "r²SCAN+rVV10 relaxation in our DFT code, 5 runs (162 atoms): 176 to 689 s each on 16 vCPUs (AMD EPYC 9755).", "HSE06 single point in our DFT code (162 atoms): 16 s on one H200.", "HSE06 relaxation in our DFT code, 10 runs (162 atoms): 16 to 41 s each on one H100.", "HSE06 search for a lower electronic state in our DFT code, 4 runs (162 atoms): 28 to 132 s each on one H100.", "r²SCAN+rVV10 search for a lower electronic state in our DFT code, 4 runs (162 atoms): 175 to 4,105 s each on 16 vCPUs (AMD EPYC 9755).", "screened hybrid single point in our DFT code (162 atoms): 33 s on one H200.", "screened hybrid single point with a search for a lower electronic state in our DFT code, 3 runs (162 atoms): 41 to 95 s each on one H100.", "rev-vdW-DF2 single point in our DFT code (162 atoms): 27 s on 16 vCPUs (AMD EPYC).", "rev-vdW-DF2 relaxation with a search for a lower electronic state in our DFT code, 3 runs (162 atoms): 131 to 349 s each on 16 vCPUs (AMD EPYC 9755, Intel Xeon 6975P-C).", "r²SCAN+rVV10 spin–orbit single point in our DFT code (162 atoms): 14 s on one H200.", "r²SCAN+rVV10 spin–orbit single point with a search for a lower electronic state in our DFT code, 3 runs (162 atoms): 13 to 24 s each on one H100."]}